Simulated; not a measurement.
{"formula": "EuCuTeO6", "space_group": "P-31c", "property": "electric field gradients and quadrupole couplings", "method": {"name": "r²SCAN", "program": "dft", "known_error": "In our tests on 74 crystals, none a known magnet or with a U, 83 quadrupole couplings lay typically 10% from the measured ones, but small ones can be far off, and in four salts with nearly degenerate d orbitals Fe's Mössbauer splittings were mostly 1.6 to 3 times too large."}, "notes": ["The gradients are for atoms at rest. Vzz is the tensor's principal value of largest size. A coupling is the size of eQVzz/h, for the isotope's tabulated quadrupole moment Q (Stone, IAEA, INDC(NDS)-0833, 2021).", "Spin–orbit coupling is left out, which can move the gradients at and beside Eu and Te. In our tests it moved some heavy elements' by next to nothing, and Bi's in Bi₂Se₃ by over half.", "The remaining notes are on the crystal's structure and ground state.", "r²SCAN puts Eu's filled 4f levels too high, which narrows the gap of a compound of divalent Eu or closes it, and its volume can be 5% too small. It also binds trivalent Eu too weakly, by about 0.6 eV for each Eu atom beyond its usual error, in our test against measurement.", "Beside the open 4f shell of trivalent Ce, Eu or Yb, the gap in r²SCAN usually opens at the 4f levels, and was 4 to 8 times too narrow in our tests on five oxides.", "r²SCAN can choose the wrong magnetic order, or give one to a crystal that really has none."], "caution": "The crystal's structure or ground state is in some doubt; see the notes after the results.", "values": {"sites": {"Eu": {"Vzz_1e21_V_per_m2": null}, "Cu": {"Vzz_1e21_V_per_m2": 0.066, "asymmetry": 0.06, "Vzz_axis": "at 52° to its shortest bond (to O)", "isotope": "63Cu", "quadrupole_coupling_size_MHz": 0.352, "highest_NQR_line_MHz": 0.176}, "Te": {"Vzz_1e21_V_per_m2": 2.16, "asymmetry": 0.17}, "O": {"Vzz_1e21_V_per_m2": -10.0, "asymmetry": 0.79, "isotope": "17O", "quadrupole_coupling_size_MHz": 6.2, "highest_NQR_line_MHz": 1.7}}}, "structure": {"cell": {"a": 5.1, "c": 10.071}, "sites": [["Eu", "2b", 0, 0, 0], ["Cu", "2c", "1/3", "2/3", 0.25], ["Te", "2d", "2/3", "1/3", 0.25], ["O", "12i", 0.0079, 0.3708, 0.6423]], "relaxed_in": "r²SCAN", "starting_structure": "a guess, made by putting other elements into another crystal's structure, and relaxing or resizing it with learned potentials"}, "ground_state": {"method": "r²SCAN", "program": "dft", "energy_above_hull_meV_per_atom": 0, "magnetic_order": "antiferromagnetic"}, "notes_on_the_results": {"notes": ["In 10²¹ V/m², Vzz comes out as −9.27 (asymmetry 0.26) at Eu. That isn't given as a value, since the f shell isn't half full, and this calculation can't be relied on for which of its orbitals are filled.", "By Löwdin's projections, Cu's d orbitals hold 9.00 electrons, and dxy + dx²−y² − (dxz + dyz)/2 − dz² is 0.00, with z along the axis of Vzz. These counts move charge from anions to cations, so they compare only between sites with like neighbours, and to about 0.03 electron. A positive imbalance makes Vzz more positive, but uneven p orbitals, which aren't counted, often outweigh it.", "The gradients are those of the magnetic state, whose order, uneven filling of the orbitals or slight distortion can give a site a gradient or an asymmetry that the structure's symmetry forbids. Where it makes a site's atoms differ, the largest is given. Vzz runs from −10.0 to −9.2 at O. An NQR line leaves out the hyperfine field of that order, which would split it.", "The remaining notes are on the crystal's structure and ground state.", "Its Eu has a moment of about 6 μB, which marks it as trivalent, or nearly so. The real trivalent ion has no moment in its ground state, since its orbital moment, which is left out here, cancels its spin. r²SCAN also puts its one empty majority-spin 4f level at or just above the Fermi level, which closes any real gap or makes it far too narrow.", "In its magnetic order, a distortion strains the crystal by up to 0.3% and shifts atoms by up to 0.02 Å, which is averaged out in the structure that is given.", "The ground state's band edges weren't searched for again with spin–orbit coupling, so its gap with that may be too wide."]}, "run_times": {"this_property": ["r²SCAN single point with electric field gradients (36 atoms, 90 k-points, spin-polarised): 1.9 min on 16 vCPUs (AMD EPYC).", "r²SCAN single point (36 atoms, 90 k-points, spin-polarised): 5.5 min on 16 vCPUs (Intel Xeon).", "Together these used 2.0 vCPU-hours."]}}